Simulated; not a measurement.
{"formula": "Na2MnP5O15", "space_group": "P2_1/m", "property": "altermagnetism and spin splitting", "method": {"name": "r²SCAN+U (U = 1.7 eV on Mn)", "program": "dft", "known_error": "Its classing of a given order agreed with a second analysis for all 137 antiferromagnets in our tests, so it is as sure as the calculated order and structure."}, "notes": ["The remaining notes are on the crystal's structure and ground state.", "In our tests on oxides, the gap in r²SCAN with a U missed measured ones by 0.5 eV on average, and was about as often too wide as too narrow.", "r²SCAN+U can choose the wrong magnetic order, or give one to a crystal that really has none."], "values": {"is_altermagnet": false, "largest_spin_moment_within_a_sphere_μB": 3.37, "best_other_order_less_best_altermagnet_meV_per_magnetic_atom": -2.9}, "structure": {"cell": {"a": 5.205, "b": 13.519, "c": 8.769, "beta": 103.49}, "sites": [["Na", "4f", 0.4241, 0.1097, 0.3713], ["Mn", "2a", 0, 0, 0], ["P", "2e", 0.9553, 0.25, 0.4937], ["P", "4f", 0.1504, 0.0777, 0.6895], ["P", "4f", 0.4809, 0.6401, 0.0129], ["O", "2e", 0.215, 0.25, 0.4523], ["O", "2e", 0.4925, 0.25, 0.0418], ["O", "2e", 0.7039, 0.25, 0.3737], ["O", "4f", 0.0101, 0.0112, 0.7832], ["O", "4f", 0.0604, 0.6582, 0.388], ["O", "4f", 0.1936, 0.6225, 0.0087], ["O", "4f", 0.2843, 0.0296, 0.5787], ["O", "4f", 0.3604, 0.1442, 0.8103], ["O", "4f", 0.3844, 0.0762, 0.0834]], "relaxed_in": "r²SCAN+U (U = 1.7 eV on Mn)", "starting_structure": "a measured one from the Crystallography Open Database"}, "ground_state": {"method": "r²SCAN+U", "program": "dft", "energy_above_hull_meV_per_atom": 0, "magnetic_order": "antiferromagnetic"}, "notes_on_the_results": {"notes": ["In the calculated order, spins are opposed in all of the Mn–Mn pairs at 5.20 Å and in all at 6.76 Å. The real crystal's pattern can be another.", "It isn't an altermagnet, since a translation takes one spin's atoms to the other's, which makes the two spins' bands the same at every k-point. Of the orders that were searched, the best altermagnet lies 2.9 meV per Mn higher. That compares the best order of each sort on the structure and k-points of the search's rougher runs, and so leaves out what each gains by relaxing."]}}